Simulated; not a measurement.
{"formula": "Ca6MnP5", "space_group": "P6_3/mcm", "property": "magnetic ground state among collinear orders", "method": {"name": "r²SCAN+rVV10", "program": "dft", "known_error": "On metals of V to Ni other than oxides and halides in our tests, it told rightly whether a magnet has a net moment or is an antiferromagnet in 82 of 96, made strong magnets' net moments 14% too large on average, and gave moments to 13 of 22 that have no magnetic order. Its competing phases and elements may have used any of our builds. Put on one zero, their energies agreed within 0.13 meV per atom in nine of ten, but about one magnetic run in fifty ended in another state."}, "notes": ["The moments are spins alone, and a site's is that within a sphere whose radius is about 0.4 of its atom's shortest bond.", "A label such as P2 counts that element's sites, in the structure's order.", "The polarisation is averaged over about 0.1 eV.", "r²SCAN+rVV10 can give a metal moments that are too large, or that the real one lacks, and can choose the wrong order."], "caution": "Some of these results are doubtful; see the notes after them.", "values": {"magnetic_order": "ferromagnetic", "kind_of_order_is_decided_in_this_method": false, "net_moment_μB_per_formula_unit": 4.0, "magnetisation_T": 0.14, "site_moments_μB": {"Mn": 3.31, "P2": -0.03}, "spin_polarisation_at_fermi_level_percent": 100, "whole_band_gap_of_the_insulating_spin_eV": 0.51, "list_of_orders": [{"order": "spins opposed in all of the Mn–Mn pairs at 7.09 Å and none at 7.26 Å", "energy_meV_per_magnetic_atom": -0.9}, {"order": "spins opposed in half of the Mn–Mn pairs at 7.09 Å and none at 7.26 Å", "energy_meV_per_magnetic_atom": -0.3}, {"order": "parallel spins", "energy_meV_per_magnetic_atom": 0}, {"order": "spins opposed in half of the Mn–Mn pairs at 7.09 Å and 1/3 at 7.26 Å", "energy_meV_per_magnetic_atom": 28}]}, "structure": {"cell": {"a": 7.26, "c": 14.188}, "sites": [["Ca", "12k", 0.3851, 0, 0.1218], ["Mn", "2a", 0, 0, 0.25], ["P", "4d", "1/3", "2/3", 0], ["P", "6g", 0.6931, 0, 0.25]], "relaxed_in": "r²SCAN+rVV10", "starting_structure": "a calculated one from the Alexandria database"}, "ground_state": {"method": "r²SCAN+rVV10", "program": "dft", "energy_above_hull_meV_per_atom": 117}, "notes_on_the_results": {"notes": ["By their coarse meshes of k-points, the list's energies can be several meV off.", "The magnetic order is undecided, since the lowest states are too close to rank with confidence. One of them has opposed spins and no net moment, and the values are for another.", "This is the lowest state found from seven collinear starts. The list's distances and energies, per Mn, are from rougher runs with fewer k-points, on the structure relaxed from parallel spins. With the full k-points, and relaxed only where that promised a gain, the best other state lies 2.3 meV per Mn higher. The list leaves out further states, from +67 up.", "It is a half-metal, with its gap in the minority spin."]}}